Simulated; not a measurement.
{"formula": "Mg3V5O4(BO3)4", "space_group": "P1", "property": "relaxed structure and formation energy", "method": {"name": "r²SCAN+U (U = 1 eV on V)", "program": "dft", "known_error": "On oxides and halides with a U in our tests, it missed measured formation enthalpies by 0.03 eV per atom and volumes by 1% on average. Its competing phases and elements may have used any of our builds. Put on one zero, their energies agreed within 0.13 meV per atom in nine of ten, but about one magnetic run in fifty ended in another state."}, "notes": ["A learned potential took the relaxation's first steps, and DFT finished it. No distortion of lower symmetry was looked for, except any that an order of spins or orbitals brings, so the crystal may be unstable against one.", "The hull is built from a list of measured and predicted phases of these elements, in the same method. Most of those were relaxed by a learned potential and then loosely by DFT, which in a few left the potential's cell as it was.", "The energies of the metals with a U, and of O₂, F₂ and Cl₂, each have a shift that is fitted to measured formation enthalpies.", "A label such as Mg1 counts that element's sites, in the structure's order.", "The formation energy is relative to hcp Mg, V's fitted energy, α-rhombohedral B and O₂'s fitted energy.", "Its gap is called direct or indirect in the zone of the magnetic cell, which is twice as large as the crystal's primitive cell and folds its bands.", "In our tests on oxides, the gap in r²SCAN with a U missed measured ones by 0.5 eV on average, and was about as often too wide as too narrow.", "r²SCAN+U can choose the wrong magnetic order, or give one to a crystal that really has none.", "With a U, an order of the d orbitals can distort a crystal far more than it really does."], "caution": "Some of these results are doubtful; see the notes after them.", "values": {"formation_energy_eV_per_atom": -2.725, "energy_above_hull_meV_per_atom": 7, "band_gap_eV": 0.61, "gap_is_direct": false, "least_direct_gap_eV": 0.62, "density_g_per_cm3": 3.85, "volume_Å3_per_atom": 9.65, "magnetic_order": "antiferromagnetic", "kind_of_order_is_decided_in_this_method": true, "net_moment_μB_per_formula_unit": 0.0, "dimensions_of_bonding": 3, "is_polar": true, "nearest_neighbours_Å": {"B–O": 1.33, "V–O": 1.94, "Mg–O": 1.99}, "neighbours": {"Mg1, Mg2 and Mg3": "6 O at 1.99 to 2.20 Å [MgO₆ octahedron, uneven bonds, angles 78 to 102°]", "V1, V2, V3 and V4": "6 O at 1.94 to 2.14 Å [VO₆ octahedron, uneven bonds, angles 81 to 101°]", "V5": "6 O at 2.05 to 2.14 Å [VO₆ octahedron, angles 82 to 97°]", "B1, B2, B3 and B4": "3 O at 1.33 to 1.41 Å", "O1, O3 and O7": "1 B at 1.39 to 1.41 Å, 2 V at 2.06 to 2.14 Å and 1 Mg at 2.16 to 2.20 Å", "O2, O6 and O15": "3 V at 1.94 to 2.08 Å and 1 Mg at 2.04 to 2.07 Å", "O4 and O10": "1 B at 1.40 Å and 3 V at 2.08 to 2.14 Å", "O5": "1 B at 1.35 Å and 2 V at 2.05 and 2.08 Å", "O8, O11 and O16": "1 B at 1.39 to 1.40 Å, 1 V at 2.04 to 2.09 Å and 2 Mg at 2.15 to 2.17 Å", "O9, O12 and O14": "1 B at 1.33 Å and 2 Mg at 1.99 to 2.00 Å", "O13": "4 V at 1.97 to 2.09 Å"}, "shortest_distances_of_other_pairs_Å": {"V–V": 2.91, "Mg–Mg": 3.1, "Mg–V": 3.2}, "lowest_mixture_of_other_formulas": [{"formula": "VBO3", "space_group": "R-3c", "share_of_atoms": 0.357, "formation_energy_eV_per_atom": -2.639, "structure_is_from": "the Materials Project"}, {"formula": "Mg2VO2(BO3)", "space_group": "Pbam", "share_of_atoms": 0.321, "formation_energy_eV_per_atom": -2.877, "structure_is_by_analogy": true}, {"formula": "MgV2O2(BO3)", "space_group": "Pbam", "share_of_atoms": 0.321, "formation_energy_eV_per_atom": -2.69, "structure_is_by_analogy": true}], "energy_above_that_mixture_meV_per_atom": 7}, "structure": {"cell": {"a": 3.096, "b": 9.244, "c": 9.44, "alpha": 90.31, "beta": 90.17, "gamma": 90.38}, "sites": [["Mg", "1a", 0, 0, 0], ["Mg", "1a", 0.032, 0.4952, 0.8783], ["Mg", "1a", 0.4986, 0.2062, 0.3787], ["V", "1a", 0.0015, 0.9788, 0.627], ["V", "1a", 0.0129, 0.482, 0.2521], ["V", "1a", 0.5083, 0.7218, 0.1261], ["V", "1a", 0.5242, 0.219, 0.7502], ["V", "1a", 0.5441, 0.7171, 0.4994], ["B", "1a", 0.0099, 0.9413, 0.3126], ["B", "1a", 0.0295, 0.4375, 0.5611], ["B", "1a", 0.5073, 0.2669, 0.0598], ["B", "1a", 0.5168, 0.7637, 0.8217], ["O", "1a", 0.0004, 0.863, 0.1856], ["O", "1a", 0.0342, 0.5918, 0.0768], ["O", "1a", 0.0357, 0.3631, 0.6892], ["O", "1a", 0.0403, 0.8623, 0.4386], ["O", "1a", 0.0484, 0.5836, 0.5596], ["O", "1a", 0.4876, 0.112, 0.5737], ["O", "1a", 0.4967, 0.3436, 0.1896], ["O", "1a", 0.4966, 0.8446, 0.9466], ["O", "1a", 0.5005, 0.1226, 0.0584], ["O", "1a", 0.5114, 0.8383, 0.6928], ["O", "1a", 0.5291, 0.3453, 0.9342], ["O", "1a", 0.5371, 0.6199, 0.8247], ["O", "1a", 0.5412, 0.6129, 0.3065], ["O", "1a", 0.9934, 0.0847, 0.3169], ["O", "1a", 0.9959, 0.093, 0.8049], ["O", "1a", 0.9997, 0.3604, 0.4343]], "relaxed_in": "r²SCAN+U (U = 1 eV on V)", "before_relaxation": {"source": "a guess, made by putting other elements into another crystal's structure, and relaxing or resizing it with learned potentials", "space_group": "Pm", "cell": {"a": 9.228, "b": 3.114, "c": 9.426, "beta": 90.01}, "sites": [["Mg", "1a", 0, 0, 0], ["Mg", "1a", 0.4986, 0, 0.8709], ["Mg", "1b", 0.2064, 0.5, 0.369], ["V", "1a", 0.4873, 0, 0.2433], ["V", "1a", 0.9879, 0, 0.6268], ["V", "1b", 0.2174, 0.5, 0.7449], ["V", "1b", 0.709, 0.5, 0.497], ["V", "1b", 0.7193, 0.5, 0.1253], ["B", "1a", 0.4325, 0, 0.5548], ["B", "1a", 0.936, 0, 0.315], ["B", "1b", 0.2697, 0.5, 0.0546], ["B", "1b", 0.7679, 0.5, 0.8174], ["O", "1a", 0.0804, 0, 0.3202], ["O", "1a", 0.0962, 0, 0.8045], ["O", "1a", 0.359, 0, 0.4279], ["O", "1a", 0.36, 0, 0.6838], ["O", "1a", 0.5815, 0, 0.5564], ["O", "1a", 0.5974, 0, 0.0665], ["O", "1a", 0.8553, 0, 0.443], ["O", "1a", 0.8609, 0, 0.1873], ["O", "1b", 0.1111, 0.5, 0.5669], ["O", "1b", 0.1245, 0.5, 0.057], ["O", "1b", 0.347, 0.5, 0.1839], ["O", "1b", 0.3468, 0.5, 0.9275], ["O", "1b", 0.6104, 0.5, 0.3102], ["O", "1b", 0.6225, 0.5, 0.8156], ["O", "1b", 0.8435, 0.5, 0.6866], ["O", "1b", 0.8467, 0.5, 0.9427]]}}, "notes_on_the_results": {"notes": ["The crystal's relaxation began in space group Pm with 28 atoms in the primitive cell, and didn't keep that symmetry.", "Through its 6 O, each Mg shares edges with 2 Mg and 2 V, and corners with 3 V and 5 B. Through its 6 O, each V shares edges with 0 to 2 Mg and 4 to 6 V, and corners with 0 to 3 Mg, 0 to 3 V (V–O–V 119 to 121°) and 3 to 5 B. Through their 3 O, B1 and B2 each share corners with 3 Mg and 5 V. Through its 3 O, B3 shares corners with 5 Mg and 3 V. Through its 3 O, B4 shares corners with 4 Mg and 4 V.", "No other structure of this formula was found to lie lower.", "Against the structure on which the magnetic orders were first compared, the lowest one's relaxation shifts atoms by up to 0.11 Å.", "Occupations of the d shells' natural orbitals, out of 1 for each spin, with U = 1 eV on V: V2, majority 0.99, 0.98, 0.29, 0.21, 0.15 and minority 0.23, 0.20, 0.10, 0.07, 0.06; V1, majority 0.99, 0.97, 0.37, 0.25, 0.20 and minority 0.21, 0.18, 0.08, 0.06 × 2; V4, majority 0.99, 0.98, 0.28, 0.21, 0.14 and minority 0.23, 0.19, 0.10, 0.07, 0.06; V5, majority 0.99, 0.98, 0.71, 0.18, 0.16 and minority 0.15, 0.14, 0.05 × 2, 0.04. Other sites are left out.", "The electrons with a U may settle in several states, and this is the lowest that a search found in this cell. The orbitals with a U have less symmetry than the starting structure, and the atoms were free to follow."]}, "run_times": {"relaxation_and_ground_state": ["The learned potential PET-OMat, first guess at the structure, which DFT may not use (28 atoms): 14 s on 4 vCPUs (Intel Xeon).", "r²SCAN+U single point, 2 runs (28 atoms, 32 k-points, spin-polarised): 84 s to 2.4 min each on 4 vCPUs (AMD EPYC).", "r²SCAN+U single point, 64 runs: from 17 s (28 atoms, 32 k-points, spin-polarised) to 4.7 min (56 atoms, 80 k-points, spin-polarised) on 16 vCPUs (AMD EPYC), summing to 74 min.", "r²SCAN+U search for the lowest filling of the orbitals, 2 runs (28 atoms, 12 k-points, spin-polarised, light settings): 4.3 to 22 min each on 4 vCPUs (AMD EPYC).", "r²SCAN+U search for the lowest filling of the orbitals (56 atoms, 6 k-points, spin-polarised, light settings): 3.6 min on 16 vCPUs (AMD EPYC).", "r²SCAN+U relaxation, 10 runs (spin-polarised): from 69 s (28 atoms, 81 k-points, 3 steps) to 9.3 min (56 atoms, 40 k-points, 12 steps) on 16 vCPUs (AMD EPYC), summing to 48 min.", "r²SCAN+U single point with band energies, 2 runs (56 atoms, 80 k-points, spin-polarised): 3.5 min (bands at 70 k-points) and 5.3 min (bands at 133 k-points) on 16 vCPUs (AMD EPYC).", "Together these used 38 vCPU-hours."]}}